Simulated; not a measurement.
{"formula": "Zr3Al2N", "space_group": "P4_132", "property": "magnetic ground state among collinear orders", "method": {"name": "r²SCAN", "program": "dft", "known_error": "On metals with no moment on V to Ni or in an f shell in our tests, it told rightly whether a magnet has a net moment or is an antiferromagnet in 4 of 7, gave moments to 7 of 18 that have no magnetic order, and made weak magnets' moments several times too large. Its competing phases and elements may have used one too. Put on one zero, their energies agreed within 0.13 meV per atom in nine of ten, but about one magnetic run in fifty ended in another state."}, "notes": ["The moments are spins alone, and a site's is that within a sphere whose radius is about 0.4 of its atom's shortest bond."], "caution": "Some of these results are doubtful; see the notes after them.", "structure": {"cell": {"a": 7.384}, "sites": [["Zr", "12d", 0.125, 0.2076, 0.4576], ["Al", "8c", 0.0732, 0.0732, 0.0732], ["N", "4a", 0.375, 0.375, 0.375]], "relaxed_in": "r²SCAN", "starting_structure": "a calculated one from the Alexandria database"}, "values": {"magnetic_order": "ferromagnetic", "kind_of_order_is_decided_in_this_method": false, "net_moment_μB_per_formula_unit": 0.55, "magnetisation_T": 0.063, "site_moments_μB": {"Zr": 0.07}, "spin_polarisation_at_fermi_level_percent": -30, "list_of_orders": [{"order": "parallel spins", "energy_meV_per_magnetic_atom": 0}, {"order": "no moments", "energy_meV_per_magnetic_atom": 6.9}]}, "ground_state": {"method": "r²SCAN", "program": "dft", "energy_above_hull_meV_per_atom": 55}, "notes_on_the_results": {"notes": ["By their coarse meshes of k-points, the list's energies can be several meV off.", "The polarisation is averaged over about 0.1 eV, and is negative since it favours the minority spin.", "The magnetic order is undecided, since a rougher run with opposed spins, which are slight within the atomic spheres, ended near or below parallel spins and wasn't followed up. The values are for the lowest of the other states. The pairs that N bridges at over 140° are Zr–N–Zr at 4.53 Å (158°). DFT often gives a metal weak moments that the real one lacks, so this one's may not be real.", "No state is clearly lower than this one, of those found from eight collinear starts. The list's distances and energies, per Zr, are from rougher runs with fewer k-points, on the structure relaxed from parallel spins. With the full k-points, and relaxed only where that promised a gain, the best other state lies 6.1 meV per Zr higher. One rougher run, whose opposed spins are slight within the atomic spheres, ended 2.8 meV per Zr above parallel spins, and isn't counted among the other states. So their lead may be smaller."]}}